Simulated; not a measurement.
{"formula": "CoTa2O6", "space_group": "P4_2/mnm", "property": "lattice thermal conductivity", "of": {"temperature_K": 600}, "method": {"name": "the phonons' Boltzmann equation with three-phonon, four-phonon and isotope scattering but none by spins, and wave-like tunnelling between branches, on forces from r²SCAN+U", "program": "The DFT code, phono3py 4.13 and FourPhonon 1.3, with our own scripts for the force constants", "known_error": "In our test of r²SCAN near 300 K on 7 crystals with such strongly damped phonons, it was typically a factor of 1.4 from the measured value, and mostly too low. None of those was a metal or a magnet, or held hydrogen."}, "notes": ["The conductivity is a mean over directions, for the perfect lattice as it is at 0 K, whether or not that survives to this temperature.", "The force constants were fitted to the forces in 34 randomly displaced supercells, with Born charges found by perturbation theory with PBEsol+U, on the crystal as relaxed in that, with a U of 3.32 eV on Co.", "The strongest bonds set the cubic forces' share, which says little of a loosely held atom.", "The carriers' medians are weighted by the heat that each mode carries, and that of the free path needn't be the product of the other two. These medians follow whichever modes still carry the heat, so more scattering can raise them.", "Branches are counted from the lowest at each wavevector.", "The phonons' mesh has 405 wavevectors, and a listed mode's share of the heat is that of all its equivalent wavevectors together. The modes nearest Γ also stand for the longer waves that the mesh misses, so their shares, and those of the lowest frequencies, depend on the mesh. The four-phonon rates are sampled at random, so the lifetime and share of a mode that is scattered mostly that way can be far off.", "Tunnelling between branches is in the conductivity, and is left out of the shares of the heat and of the medians.", "The grains' walls are taken to scatter every phonon. The values by axis within one grain have the bulk crystal's tunnelling.", "The heat capacity and the diffusivity too are the vibrations' alone.", "Wavevectors q are in the reciprocal axes of the conventional cell.", "The values leave out spin–orbit coupling.", "The remaining notes are on the crystal's structure and ground state.", "In our tests on oxides, the gap in r²SCAN with a U missed measured ones by 0.5 eV on average, and was about as often too wide as too narrow.", "r²SCAN+U can choose the wrong magnetic order, or give one to a crystal that really has none."], "caution": "Some of these results are doubtful; see the notes after them.", "structure": {"cell": {"a": 4.749, "c": 9.162}, "sites": [["Co", "2a", 0, 0, 0], ["Ta", "4e", 0, 0, 0.331], ["O", "4f", 0.3114, 0.3114, 0], ["O", "8j", 0.2954, 0.2954, 0.3231]], "relaxed_in": "r²SCAN+U (U = 2.3 eV on Co)", "starting_structure": "a measured one from the Crystallography Open Database"}, "values": {"conductivity_W_per_m_K": 3.3, "conductivity_by_axis_W_per_m_K": {"a": 3.4, "b": 3.4, "c": 3.1}, "isotopically_pure_conductivity_W_per_m_K": 3.3, "conductivity_in_100_nm_grains_W_per_m_K": 2.8, "conductivity_by_axis_within_one_100_nm_grain_W_per_m_K": {"a": 2.9, "b": 2.9, "c": 2.6}, "frequency_below_which_heat_is_carried_in_100_nm_grains_cm-1": {"50%": 91, "90%": 320}, "percent_of_heat_by_the_lowest_three_branches_in_100_nm_grains": 34, "lattice_thermal_diffusivity_mm2_per_s": 0.98, "isochoric_heat_capacity_MJ_per_m3_K": 3.33, "heat_carriers": {"median_free_path_nm": 6.8, "median_speed_km_per_s": 2.8, "median_lifetime_ps": 2.2, "percent_of_heat_capacity_that_carries_half_the_heat": 1.2}, "frequency_below_which_heat_is_carried_cm-1": {"50%": 73, "90%": 290}, "percent_of_heat_by_frequency_cm-1": {"0 to 50": 32, "50 to 100": 33, "100 to 150": 11, "150 to 200": 7, "200 to 250": 4, "250 to 300": 4, "300 to 350": 2, "350 to 400": 2, "400 to 450": 1, "over 450": 5}, "percent_of_heat_by_branch": {"1": 17, "2": 10, "3": 14, "4": 10, "5": 18, "6": 2, "7 to 54": 30}, "modes_that_carry_the_most_heat": [{"branch": 1, "at": "q = (1/9, 0, 0)", "equivalent_wavevectors": 4, "frequency_cm-1": 24, "speed_km_per_s": 3.1, "lifetime_ps": 46, "percent_of_heat": 6.7}, {"branch": 5, "at": "q = (1/9, 0, 1/5)", "equivalent_wavevectors": 8, "frequency_cm-1": 66, "speed_km_per_s": 5.9, "lifetime_ps": 5.9, "percent_of_heat": 5.2}, {"branch": 5, "at": "q = (0, 0, 1/5)", "equivalent_wavevectors": 2, "frequency_cm-1": 50, "speed_km_per_s": 6.7, "lifetime_ps": 14, "percent_of_heat": 4.3}, {"branch": 1, "at": "q = (1/9, 0, 1/5)", "equivalent_wavevectors": 8, "frequency_cm-1": 33, "speed_km_per_s": 2.8, "lifetime_ps": 21, "percent_of_heat": 4.2}, {"branch": 1, "at": "q = (1/9, 1/9, 0)", "equivalent_wavevectors": 4, "frequency_cm-1": 25, "speed_km_per_s": 2.1, "lifetime_ps": 42, "percent_of_heat": 2.5}, {"branch": 4, "at": "q = (1/9, 0, 0)", "equivalent_wavevectors": 4, "frequency_cm-1": 43, "speed_km_per_s": 5.5, "lifetime_ps": 4.4, "percent_of_heat": 2.0}, {"branch": 2, "at": "q = (1/9, 0, 0)", "equivalent_wavevectors": 4, "frequency_cm-1": 37, "speed_km_per_s": 4.6, "lifetime_ps": 6.2, "percent_of_heat": 2.0}, {"branch": 2, "at": "q = (0, 0, 1/5)", "equivalent_wavevectors": 2, "frequency_cm-1": 23, "speed_km_per_s": 2.8, "lifetime_ps": 34, "percent_of_heat": 2.0}], "heat_capacity_weighted_anharmonic_linewidth_percent_of_frequency": 7.6, "cubic_forces_at_classical_thermal_displacements_percent_of_harmonic": 20, "four_phonon_percent_of_heat_carrying_phonons_scattering": 21, "tunnelling_percent_of_conductivity": 26}, "ground_state": {"method": "r²SCAN+U", "program": "dft", "energy_above_hull_meV_per_atom": 0, "magnetic_order": "antiferromagnetic"}, "notes_on_the_results": {"notes": ["The forces are those of the antiferromagnetic state that was calculated, at 0 K. Its spins or orbitals then have less symmetry than the crystal, so the fit averages the force constants over their domains, and misses the harmonic forces by 0.6%. Heat that the spins carry is left out, and so is their scattering of phonons. That scattering would lower the lattice's part, above all where the spins are disordered. In our test at 300 K, MnF₂, MnO and MnTe, and NiO and Fe₂O₃ with a U, came out at 0.7 to 1.4 times their measured conductivities, but Cr₂O₃ at 3.4 times.", "The conductivity would be 26% higher without four-phonon scattering, and unchanged in the relaxation-time approximation.", "Our own correction for the longest sound waves, which phono3py's mesh samples poorly, gives 10% of the conductivity.", "Tunnelling isn't calculated again for the mean values without four-phonon scattering, with one isotope of each element and in grains, but is held at 0.86 W/(m K).", "By the fitted force constants, the lowest optical mode at Γ is 40 cm⁻¹, moving the atoms mostly perpendicular to c, with 99% of its kinetic energy on Ta; and the lowest mode of the waves that double the cell, at Z, is 39 cm⁻¹, moving the atoms mostly perpendicular to c, with 90% of its kinetic energy on Ta. Under 40 cm⁻¹ the fit can be off by tens of cm⁻¹, and can hide a weak instability. But a separate calculation by frozen waves gave 28 cm⁻¹ for the lowest mode of the waves that double the cell. So at least one of the two calculations is off there, and the conductivity may be too.", "At 600 K its phonons are strongly damped. Heat then also shifts their frequencies, which is left out, and can change the value by a third or more.", "A separate calculation of its harmonic spectrum, by frozen waves, found no imaginary mode at its own wavevectors."]}, "run_times": {"this_property": ["Drawing of randomly displaced supercells: 4 s on 4 vCPUs (Intel Xeon).", "r²SCAN+U single point, 38 runs (spin-polarised): from 53 s (180 atoms, 1 k-point) to 3.5 min (180 atoms, 4 k-points) on 16 vCPUs (AMD EPYC), summing to 71 min.", "PBEsol+U single point, 2 runs (36 atoms, 24 k-points, spin-polarised): 26 to 38 s each on 4 vCPUs (AMD EPYC).", "PBEsol+U single point (36 atoms, 90 k-points, spin-polarised): 42 s on 16 vCPUs (Intel Xeon).", "PBEsol+U search for the lowest filling of the orbitals (36 atoms, 12 k-points, spin-polarised, light settings): 2.7 min on 4 vCPUs (AMD EPYC).", "PBEsol+U relaxation (36 atoms, 24 k-points, spin-polarised, 6 steps): 20 s on 16 vCPUs (AMD EPYC).", "PBEsol+U single point with band energies, 3 runs (36 atoms, 90 k-points, spin-polarised): from 30 s (bands at 14 k-points) to 60 s (bands at 55 k-points) on 16 vCPUs, summing to 2.5 min.", "PBEsol+U DFPT permittivity and Born charges with their ground state (36 atoms, 32 k-points, 32-point k-mesh for the field's response in a reduced basis, spin-polarised): 8.7 min on 16 vCPUs (AMD EPYC).", "phono3py and FourPhonon, phonon Boltzmann transport with three-phonon scattering and randomly sampled four-phonon processes, after a fit of force constants to given forces (18 atoms, 405 three-phonon q-points): 2.2 min on 16 vCPUs (AMD EPYC).", "Together these used 23 vCPU-hours."]}}